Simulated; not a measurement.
{"formula": "YCuPO", "space_group": "P4/nmm", "property": "electric field gradients and quadrupole couplings", "method": {"name": "r²SCAN", "program": "dft", "known_error": "In our tests on 74 crystals, 83 quadrupole couplings of various elements lay typically 10% from the measured ones, and within 25% four times in five, though small ones can be far off."}, "notes": ["The gradients are for atoms at rest. Vzz is the tensor's principal value of largest size. A coupling is the size of eQVzz/h, for the isotope's tabulated quadrupole moment Q (Stone, IAEA, INDC(NDS)-0833, 2021)."], "caution": "Some of these results are doubtful; see the notes after them.", "values": {"sites": {"Y": {"Vzz_1e21_V_per_m2": 6.9, "asymmetry": 0.0}, "Cu": {"Vzz_1e21_V_per_m2": 0.93, "asymmetry": 0.0, "Vzz_axis": "along c", "isotope": "63Cu", "quadrupole_coupling_size_MHz": 4.93, "highest_NQR_line_MHz": 2.46}, "P": {"Vzz_1e21_V_per_m2": -1.5, "asymmetry": 0.0}, "O": {"Vzz_1e21_V_per_m2": 1.43, "asymmetry": 0.0, "isotope": "17O", "quadrupole_coupling_size_MHz": 0.886, "highest_NQR_line_MHz": 0.266}}}, "structure": {"origin_choice": 2, "cell": {"a": 3.859, "c": 8.208}, "sites": [["Y", "2c", 0.25, 0.25, 0.364], ["Cu", "2a", 0.75, 0.25, 0], ["P", "2c", 0.25, 0.25, 0.842], ["O", "2b", 0.75, 0.25, 0.5]], "relaxed_in": "r²SCAN", "starting_structure": "a calculated one from the Open Quantum Materials Database"}, "ground_state": {"method": "r²SCAN", "program": "dft", "energy_above_hull_meV_per_atom": 49, "magnetic_order": "none"}, "notes_on_the_results": {"notes": ["By Löwdin's projections, Cu's d orbitals hold 9.65 electrons, and dxy + dx²−y² − (dxz + dyz)/2 − dz² is 0.00, with z along the axis of Vzz. These counts move charge from anions to cations, so they compare only between sites with like neighbours, and to about 0.03 electron. A positive imbalance makes Vzz more positive, but uneven p orbitals, which aren't counted, often outweigh it.", "At Y, P and O, a coarser mesh of k-points may change the gradient by up to a quarter, or by 0.04 × 10²¹ V/m² where it is small."]}, "run_times": {"this_property": ["r²SCAN single point with electric field gradients (8 atoms, 3,150 k-points): 11 s on 16 vCPUs (AMD EPYC).", "r²SCAN single point with electric field gradients (8 atoms, 1,568 k-points): 34 s on 4 vCPUs (Intel Xeon).", "r²SCAN single point (8 atoms, 726 k-points): 29 s on 4 vCPUs (Intel Xeon).", "Together these used 7.1 vCPU-minutes."]}}